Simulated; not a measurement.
{"material": "A free film of monoclinic (P2₁/c) ZrO2 with (-111) faces, 5 layers of cations thick, at its crystal's own lattice, with 1 × (HF taken up) on each face of the cell", "series": ["A free film of monoclinic (P2₁/c) ZrO2 with (-111) faces, 5 layers of cations thick, at its crystal's own lattice, with both faces ended alike. What changes is the ending.", "A free film of a compound in the phase monoclinic (P2₁/c) with (-111) faces, 5 layers of cations thick, at its crystal's own lattice, with 1 × (HF taken up) on each face of the cell. What changes is the compound.", "A free film of monoclinic (P2₁/c) ZrO2 with (-111) faces, 5 layers of cations thick, at its crystal's own lattice, with n × (HF taken up) on each face of the cell. What changes is the number n.", "A free film of ZrO2 with faces that come from the fluorite cube's {111}, 5 layers of cations thick, at its crystal's own lattice, with 1 × (HF taken up) on each face of the cell. What changes is the phase and its face."], "method": "Plane-wave PAW DFT in VASP 6.6.1, with static nuclei and a 600 eV cutoff, on a neutral periodic film of Zr20O40F2H2 with 14 Å of vacuum and a dipole correction. It was cut from the crystal's r²SCAN+rVV10 structure (indexed on a cell of 5.130, 5.234 and 5.291 Å at 90.0°, 99.1° and 90.0°), with a face of 6.760 × 7.328 Å at 63.6°. Energies are on a 1×2 k-mesh that is shifted off Γ. Levels are on a 2×2 one with Γ, which can miss a band's edge, and so are HSE06's energies, as differences from r²SCAN+rVV10's. One-shot HSE06 is HSE06's energy and levels on r²SCAN+rVV10's orbitals, without self-consistency. There is no vibrational energy, substrate or electrode. The learned potential PET-MAD, with an electrostatic term of ours, relaxed 423 arrangements of a face on 1 cut of the crystal, with the inside held, and then 48 whole films. It also relaxed 3 starts made from the forms that like films take at another thickness or strain, in a smaller cell or in a like compound. With steps from PET-MAD, r²SCAN+rVV10 relaxed 3 structures, and this is the lowest that keeps the phase. The others ended +0.10 and +0.17 eV from it. No larger cell was searched, and no other phase unless this film or a like one fell into it. Every atom was free, with no symmetry. The other functionals' values are single points on that structure and on its crystal's. By our own marks, a film keeps its phase if at most a twentieth of its middle layers' bonds break, as few are new, and as vectors they lie within 0.42 Å of the crystal's on average. A bond that moves by over 1.2 Å counts as broken.", "known_errors": ["We have no measured energy for this sort of ending.", "The crystals' ionisation energies in HSE06, one-shot or self-consistent, against 9 from photoemission on oxides and GaN: 7% off on average (our mark is 10%), and 3 are too large in size; the changes between them are 71% off (mark 50%), and 24 of 27 go the right way. This missed our marks.", "A search with twice the effort, from another seed, found a lower form, by over 0.02 J/m², in 3 of 34 films with an ending or moved ions that keep their phase. The largest gain was 0.09 J/m², or 8% of their mean surface energy.", "The records give the forms so found, but a film with no such start may have missed as much.", "With hydrogen on the faces, the levels depend on which of several nearly tied arrangements is lowest. In 33 of our first 94 watered films with several forms, those within 0.1 eV of each other differed by over 0.5 eV in the vacuum's step, and by up to 1.9 eV, or 30% of an ionisation energy.", "In PBEsol, Quantum ESPRESSO's energies for each area differ from VASP's by 1.1% on average, in 82 of our bare films.", "On average over the 319 of our bare ZrO2 films that had both, one-shot HSE06 differs from self-consistent HSE06 by 0.2% in the energy for each area, +0.05 eV (+0.6%) in the ionisation energy and +0.12 eV (+2.4%) in the gap."], "thickness_at_the_crystal's_density_nm": 1.58, "r²SCAN+rVV10_phase": "Of the 50 bonds that its middle has as cut, it has broken 0, and it has made 0 new. As vectors they lie 0.02 Å from the crystal's. The coordination there is 6.7. So it keeps its phase.", "energies": {"about": "The film's energy over that of its crystal and the gases, for the area of its two faces, so it's their mean. The cell takes up 2 HF, as free molecules at 0 K.", "surface_energy_J_per_m2": {"r²SCAN+rVV10": 0.599, "r²SCAN": 0.432, "PBEsol": 0.437, "LDA": 0.522, "one-shot HSE06": 0.422, "spread_as_percent_of_the_main_value": 30}, "the_compound's_usual_phase": "monoclinic (P2₁/c)", "the_film's_energy_over_that_phase's_crystal_and_the_gases_meV_per_cation": {"r²SCAN+rVV10": 165.8, "r²SCAN": 119.6, "PBEsol": 121.0, "LDA": 144.5, "one-shot HSE06": 116.9}, "coverage": "2.25 × (HF taken up) per nm²", "energy_of_the_change_from_the_bare_film_eV": {"for": "each (HF taken up)", "r²SCAN+rVV10": -2.116, "r²SCAN": -1.962, "PBEsol": -1.788, "LDA": -2.138, "one-shot HSE06": -1.722, "methods_agree_on_the_sign": "yes"}}, "r²SCAN+rVV10_stress": {"about": "The film's stress beyond its crystal's, as the mean of its two faces. It's positive where a face would shrink, and x is along the cell's first axis.", "surface_stress_N_per_m": {"xx": 2.97, "yy": 3.12, "xy": -0.87}}, "levels_eV": {"the_top's_vacuum_over_the_bottom's": {"r²SCAN+rVV10": 0.0, "r²SCAN": 0.0, "PBEsol": 0.0, "LDA": 0.0}, "about_the_edges": "Against the vacuum beside each face. The film's own edges are its last filled and first empty levels, wherever in the film they lie. The crystal's edges are those of the bulk, placed by the mean potential at the middle layers' cations, so they leave out surface states and confinement.", "the_film's_own_edges": {"r²SCAN+rVV10": {"top": {"ionisation_energy": 6.82, "electron_affinity": 2.53}, "bottom": {"ionisation_energy": 6.82, "electron_affinity": 2.53}, "gap": 4.29}, "one-shot HSE06": {"top": {"ionisation_energy": 7.56, "electron_affinity": 2.09}, "bottom": {"ionisation_energy": 7.56, "electron_affinity": 2.09}, "gap": 5.47}}, "the_crystal's_edges": {"r²SCAN+rVV10": {"top": {"ionisation_energy": 6.75, "electron_affinity": 2.6}, "bottom": {"ionisation_energy": 6.75, "electron_affinity": 2.6}, "gap": 4.15}, "one-shot HSE06": {"top": {"ionisation_energy": 7.48, "electron_affinity": 2.17}, "bottom": {"ionisation_energy": 7.48, "electron_affinity": 2.17}, "gap": 5.31}}, "change_in_the_crystal's_ionisation_energy_from_the_bare_film_as_the_faces'_mean": {"r²SCAN+rVV10": -0.41, "one-shot HSE06": -0.41, "methods_agree_on_the_sign": "yes"}}, "r²SCAN+rVV10_structure": {"about": "Coordinations are Hoppe's effective ones, with their weighted bond lengths. An anion's charge is Bader's, with its hydrogens'. A face's anions are those down to 1.2 Å under its outer layer of cations.", "space_group_within_0.05_A": "P-1", "its_cut_leaves_two_like_faces": true, "the_crystal": {"coordination": 6.7, "bond_A": 2.143, "bader_charge_e": 2.68, "anions": ["4 O on 3 cations at 2.10 Å, -1.31 e", "4 O on 4 cations at 2.21 Å, -1.36 e"]}, "layers_of_cations_from_the_top": {"coordination": [6.2, 6.8, 6.7, 6.8, 6.2], "bond_A": [2.139, 2.145, 2.143, 2.145, 2.139], "bader_charge_e": [2.67, 2.68, 2.67, 2.68, 2.67]}, "spacings_between_them_A": [3.136, 3.156, 3.156, 3.135], "their_changes_from_the_crystal's_percent": [-0.8, -0.1, -0.1, -0.8], "each_face's_anions_and_any_foreign_ones_inside": {"top": ["1 F on 1 cation at 2.07 Å, -0.79 e", "4 O on 3 cations at 2.14 Å, -1.32 e", "2 O on 4 cations at 2.19 Å, -1.35 e", "1 OH on 2 cations at 2.19 Å, -0.69 e"], "bottom": ["1 F on 1 cation at 2.07 Å, -0.79 e", "4 O on 3 cations at 2.14 Å, -1.32 e", "2 O on 4 cations at 2.19 Å, -1.35 e", "1 OH on 2 cations at 2.19 Å, -0.69 e"]}, "cell_A": [[6.76, 0.0, 0.0], [3.255, 6.566, 0.0], [0.0, 0.0, 30.7]], "fractional_positions": {"H": "0.8660 0.1378 0.7724; 0.8501 0.7575 0.2276", "F": "0.3175 0.9717 0.7548; 0.3991 0.9229 0.2453", "O": "0.7849 0.2283 0.7491; 0.1524 0.3686 0.7290; 0.7074 0.8888 0.7241; 0.3834 0.5520 0.7202; 0.1011 0.9103 0.6921; 0.7895 0.5524 0.6839; 0.3516 0.0832 0.6742; 0.6834 0.2285 0.6657; 0.0962 0.5935 0.6428; 0.4487 0.7263 0.6315; 0.0028 0.2498 0.6249; 0.6917 0.8981 0.6117; 0.4116 0.2707 0.5930; 0.0955 0.9190 0.5814; 0.6540 0.4432 0.5745; 0.0072 0.5726 0.5621; 0.4035 0.9561 0.5406; 0.7550 0.0892 0.5285; 0.3132 0.6133 0.5213; 0.9974 0.2615 0.5089; 0.7189 0.6334 0.4911; 0.4030 0.2815 0.4787; 0.9612 0.8058 0.4715; 0.3127 0.9389 0.4594; 0.7090 0.3223 0.4378; 0.0621 0.4517 0.4255; 0.6206 0.9759 0.4186; 0.3046 0.6243 0.4070; 0.0244 0.9969 0.3883; 0.7134 0.6452 0.3751; 0.2674 0.1687 0.3685; 0.6198 0.3016 0.3572; 0.0327 0.6666 0.3343; 0.3645 0.8117 0.3258; 0.9266 0.3427 0.3161; 0.6150 0.9847 0.3079; 0.3327 0.3429 0.2798; 0.0087 0.0063 0.2759; 0.5637 0.5264 0.2710; 0.9311 0.6669 0.2508", "Zr": "0.5033 0.2165 0.7158; 0.0272 0.6711 0.7054; 0.4643 0.7780 0.7029; 0.0000 0.2189 0.6956; 0.8059 0.5851 0.6140; 0.3312 0.0350 0.6052; 0.7672 0.1346 0.6008; 0.2953 0.5826 0.5911; 0.1148 0.9497 0.5110; 0.6411 0.3963 0.5025; 0.0752 0.4986 0.4975; 0.6015 0.9452 0.4890; 0.4208 0.3123 0.4089; 0.9488 0.7605 0.3991; 0.3850 0.8598 0.3948; 0.9102 0.3100 0.3860; 0.7160 0.6761 0.3043; 0.2518 0.1169 0.2971; 0.6888 0.2240 0.2946; 0.2128 0.6786 0.2842"}}, "run_times": ["a crystal's r²SCAN+rVV10 relaxation in VASP, with steps from PET-MAD (12 atoms): 274 s on 16 vCPUs (AMD EPYC).", "a search of the faces with the learned potential PET-MAD, 5 runs (60 to 64 atoms): 151 to 383 s each on 16 vCPUs (AMD EPYC, Intel Xeon).", "a film's r²SCAN+rVV10 relaxation in VASP, with steps from PET-MAD, 4 runs (60 to 64 atoms): 602 to 981 s each on 16 vCPUs (AMD EPYC).", "relaxations with the learned potential PET-MAD, 3 runs (60 to 64 atoms): 35 to 57 s each on 8 vCPUs (AMD EPYC, Intel Xeon).", "a film's single points in VASP, in r²SCAN+rVV10, r²SCAN, PBEsol and the LDA, with Bader's charges by critic2, 2 runs (60 to 64 atoms): 1,135 to 1,187 s each on 16 vCPUs (AMD EPYC).", "a film's one-shot HSE06 single point in VASP, after one in r²SCAN+rVV10, 2 runs (60 to 64 atoms): 1,290 to 1,827 s each on 16 vCPUs (AMD EPYC, Intel Xeon).", "a crystal's single points in VASP, in r²SCAN+rVV10, r²SCAN, PBEsol and the LDA, with Bader's charges by critic2 (12 atoms): 253 s on 8 vCPUs (AMD EPYC).", "a crystal's one-shot HSE06 single point in VASP, after one in r²SCAN+rVV10, 2 runs (12 atoms): 197 to 276 s each on 8 vCPUs (AMD EPYC).", "a crystal's single points in VASP, in r²SCAN+rVV10, r²SCAN, PBEsol and the LDA, with Bader's charges by critic2 (12 atoms): 179 s on 16 vCPUs (AMD EPYC).", "a molecule's r²SCAN+rVV10 relaxation in VASP, and its single points in the other functionals (2 atoms): 496 s on 16 vCPUs (AMD EPYC)."]}